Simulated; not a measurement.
{"formula": "Co3(BO3)(PO4)", "space_group": "Cm", "property": "electronic permittivity and Born charges", "method": {"name": "HSE06 perturbation theory, with the ions held, on the structure from r²SCAN+U (U = 2.3 eV on Co), in its magnetic order", "program": "dft", "known_error": "In our tests of HSE06 on 15 magnetic insulators, beside four in which it gave no value or didn't finish, the electronic permittivity was typically 6% from the measured one, and no crystal's mean error was much over 10%, except in two compounds of Eu, whose values were 20 and 51% too high."}, "notes": ["The indices and the reflectance, at normal incidence, hold well below the gap and above the vibrations, and the polarisability is by Clausius and Mossotti's relation. A single permittivity is a mean over directions, and the single index and the reflectance follow from the mean electronic permittivity. The principal indices are listed lowest first, and the birefringence is their spread.", "Tensors have x along a and y in the plane of a and b, and a Born tensor is that of the atom at its site's listed position, with a row for each direction of the field. An element's sites are numbered in the structure's order.", "The structure's stability wasn't tested in HSE06.", "The remaining notes are on the crystal's structure and ground state.", "In our tests on oxides, the gap in r²SCAN with a U missed measured ones by 0.5 eV on average, and was about as often too wide as too narrow.", "r²SCAN+U can choose the wrong magnetic order, or give one to a crystal that really has none."], "values": {"electronic_permittivity": 3.16, "refractive_index": 1.78, "principal_refractive_indices": [1.762, 1.778, 1.791], "birefringence": 0.03, "reflectance_below_the_gap": 0.078, "electronic_polarisability_Å3_per_formula_unit": 13.2, "electronic_permittivity_tensor": [[3.16, 0, 0], [0, 3.1, 0], [0, 0, 3.21]], "born_charges_e": [{"site": "Co1", "mean": 2.27, "tensor": [[2.01, -0.2, -0.23], [-0.22, 2.52, -0.05], [0.03, -0.08, 2.28]]}, {"site": "Co2", "mean": 2.41, "tensor": [[2.45, 0.12, 0.03], [0.03, 2.37, 0.06], [0.05, -0.1, 2.4]]}, {"site": "Co3", "mean": 2.19, "tensor": [[2.16, 0.06, 0.11], [-0.08, 2.19, -0.16], [0.08, -0.03, 2.22]]}, {"site": "B", "mean": 2.22, "tensor": [[2.98, 0.07, 0], [-0.01, 0.58, 0.02], [0.02, -0.03, 3.11]]}, {"site": "P1", "mean": 3.81, "tensor": [[3.7, 0, 0.3], [0, 3.96, 0], [-0.53, 0, 3.76]]}, {"site": "P2", "mean": 3.76, "tensor": [[3.86, 0, -0.01], [0, 3.9, 0], [-0.17, 0, 3.53]]}, {"site": "O1", "mean": -1.79, "tensor": [[-2.51, 0, 0.56], [0, -1.53, 0], [0.61, 0, -1.35]]}, {"site": "O2", "mean": -1.79, "tensor": [[-1.1, 0, 0.03], [0, -1.47, 0], [0.17, 0, -2.81]]}, {"site": "O3", "mean": -1.8, "tensor": [[-2.22, 0, 0.72], [0, -1.74, 0], [0.78, 0, -1.43]]}, {"site": "O4", "mean": -1.8, "tensor": [[-2.38, 0, -0.71], [0, -1.58, 0], [-0.77, 0, -1.45]]}, {"site": "O5", "mean": -1.83, "tensor": [[-1.08, 0.05, 0.07], [0.11, -2.39, -0.65], [0.1, -0.63, -2.02]]}, {"site": "O6", "mean": -1.85, "tensor": [[-2.15, 0.02, -0.43], [0.17, -1.06, -0.09], [-0.47, -0.08, -2.33]]}, {"site": "O7", "mean": -1.85, "tensor": [[-1.74, -0.48, -0.52], [-0.35, -2.46, -0.35], [-0.32, -0.38, -1.34]]}, {"site": "O8", "mean": -1.89, "tensor": [[-1.81, -0.15, 0.34], [-0.12, -1.21, -0.01], [0.3, -0.07, -2.63]]}, {"site": "O9", "mean": -1.87, "tensor": [[-2.49, 0.08, 0.19], [0.02, -1.32, 0.13], [0.18, 0.18, -1.81]]}]}, "structure": {"cell": {"a": 9.823, "b": 12.694, "c": 4.899, "beta": 119.7}, "sites": [["Co", "4b", 0, 0.1106, 0], ["Co", "4b", 0.0176, 0.3578, 0.0544], ["Co", "4b", 0.1921, 0.2457, 0.693], ["B", "4b", 0.3593, 0.2829, 0.3561], ["P", "2a", 0.1898, 0, 0.693], ["P", "2a", 0.6527, 0, 0.7145], ["O", "2a", 0.044, 0, 0.7344], ["O", "2a", 0.1403, 0, 0.3417], ["O", "2a", 0.5669, 0, 0.9072], ["O", "2a", 0.8315, 0, 0.9358], ["O", "4b", 0.1061, 0.4002, 0.5111], ["O", "4b", 0.209, 0.2797, 0.1096], ["O", "4b", 0.2864, 0.0997, 0.8502], ["O", "4b", 0.3888, 0.2781, 0.6622], ["O", "4b", 0.4845, 0.2858, 0.3001]], "relaxed_in": "r²SCAN+U (U = 2.3 eV on Co)", "starting_structure": "a measured one from the Crystallography Open Database"}, "ground_state": {"method": "r²SCAN+U", "program": "dft", "energy_above_hull_meV_per_atom": 5, "magnetic_order": "antiferromagnetic"}, "run_times": {"this_property": ["HSE06 single point (48 atoms, 9 k-points, spin-polarised): 31 min on 16 vCPUs (AMD EPYC).", "HSE06 DFPT permittivity and Born charges with their ground state (48 atoms, 9 k-points, spin-polarised): 2.1 h on 32 vCPUs (AMD EPYC).", "Together these used 75 vCPU-hours."]}}